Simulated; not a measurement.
{"film": "amorphous In–Ga–Zn oxide (In:Ga:Zn = 4:1:1)", "defect": "one H in an oxygen vacancy", "method": "Plane-wave PAW DFT in VASP 6.6.1, with the potentials In_d, Ga_d_GW, Zn, O and H, at 450 eV, in a periodic amorphous cell of about 72 metal atoms, made self-consistent at the one k-point (¼, ¼, ¼). Each run begins with a rough one in PBEsol, which in a charged cell gives a BRMIX warning, as it starts from neutral atoms. Every run is a single point at a structure that r²SCAN relaxed in our DFT code, in a cell that a learned potential had quenched. A defect's structure is a minimum from a search about one site. It needn't be the lowest there, nor its charge the stable one. The cell has one defect for about 100 O, and a uniform background cancels any charge. Its O are matched to the perfect film's by the least movement, which also names any vacant site, and a distance from the defect is from the nearest of that site and its H. r²SCAN and LAK are meta-GGAs, and HSE06 is a screened hybrid. A quadrupole coupling, as NMR sees it, is C_Q = eQV_zz/h, where V_zz is the largest principal value in size of the electric field gradient at the nucleus, with the atoms at rest and no spin. η is that tensor's asymmetry, from 0 to 1, and near 1 the sign of C_Q means little. Q is 2.85783 for ²H, −25.58 for ¹⁷O, 772 for ¹¹⁵In, 107 for ⁷¹Ga and 122 for ⁶⁷Zn, in mb (Pyykkö, Mol. Phys. 116, 1328, 2018), the last good to 8%. The cores are frozen, so their polarisation is left out. The atoms described are any H, any hydroxyl's O, the nearest metal to any H on metal and, where electrons are trapped, the nearby metal or pair of metals whose spheres gain most s electrons in r²SCAN. Beside an H, those must also match the metals that hold the electrons in our DFT code. If that leaves no O or no metal, the most changed one is added, which is that within 4 Å whose 1s level the defect moves most, up or down. In, Ga and Zn count as bonded to O within 2.65, 2.35 and 2.5 Å, and to H within 2.45, 2.2 and 2.25, and H to O within 1.3.", "film's_making": "The film is modelled by 7 cubic, periodic and stoichiometric cells of 174 atoms, with no surface and no hydrogen of their own. A learned potential cooled each from a melt, at 10 K/ps from 1,900 to 700 K, at no pressure. 1 more of this film's cells was dropped for beginning to crystallise. r²SCAN relaxed the cells to zero pressure, though a cube keeps a shear stress of about 1 GPa, and aged them: it put a vacancy (neutral, and +2) or a proton at each O, or a hydride beside each metal atom, relaxed, undid that and relaxed again, and kept any form that was over 0.04 eV lower with no O–O or metal–metal bond. A wider search can still find lower ones. A sputtered or ALD film isn't made so, and its structure may differ.", "known_errors": "Against PySCF's r²SCAN with all electrons in 11 small molecules, the gradients at In, Ga and Zn were on average 10 to 12% too small with the usual potentials, and 2 to 4% with semicore ones, which free the next s and p shells. With either they were about 4% too small at O, and 3% too large at H. In four cells of amorphous InGaZnO₄, semicore potentials raised In's by 10%, Ga's by 9% and Zn's by 4%. No value here is corrected for that. In five defects' cells with the usual potentials, a cutoff of 600 eV or four k-points moved an element's in r²SCAN by under 1% on average. No larger cell was tried, and no second code has repeated a film.", "lab_check": "Against seven measured couplings of Zn, Ga and O in crystalline oxides and hydroxides, r²SCAN's median miss was 20%, which misses our bar of 15%, LAK's 20% and HSE06's 18%. r²SCAN's were 20 to 26% too small at three Ga, 43% at the one Zn, and up to 17% too large at three O. With semicore potentials, which we tried afterwards, its median miss was 18%. We found none at In or H, or in a film.", "series": "Quadrupole couplings: single H atoms in oxygen vacancies in amorphous In–Ga–Zn oxide (In:Ga:Zn = 4:1:1)", "cell": {"name": "cell 1, site 134", "atoms_with_no_defect": "In48 Ga12 Zn12 O102", "side_Å": 13.16, "film's_density_g/cm³": 6.37}, "charge": "−1", "hydrogen_is": "H on metal", "metals_about_the_vacant_site_in_the_perfect_film": "In2Ga2", "atoms_within_4_Å_of_the_defect_or_described_below,_by_their_numbers_in_this_cell,_xyz_in_Å": "the vacant site: 0.21 -0.57 -0.13; H 173: 0.00 0.00 0.00; Ga 54: 1.23 0.51 0.95; O 123: 0.47 -2.34 -0.08; In 4: -0.97 0.82 -1.45; Ga 53: -1.23 -2.12 0.60; In 18: 1.72 -1.55 -1.64; O 146: 2.56 0.22 -0.57; O 120: 0.39 -0.31 -2.65; O 132: 0.00 0.70 2.45; O 118: -1.59 2.02 0.48; O 166: -2.16 -1.10 -1.35; O 90: 2.19 -0.88 1.79; O 143: -2.44 -0.86 1.32; O 75: 1.41 2.43 0.80; Ga 58: -1.89 0.89 2.09; O 137: 0.18 2.62 -1.46; O 128: -0.73 -2.39 2.48; Ga 56: -0.22 3.39 0.33; Zn 71: 3.43 -2.03 0.60; In 6: 2.24 2.49 -1.45; O 131: 2.78 -3.38 -0.58; In 11: 1.08 -4.24 0.60; In 2: 0.94 -1.56 3.53; O 164: -2.28 1.78 -2.71; In 44: -2.09 -4.31 -0.77", "about_this_form": ["This form is a minimum in r²SCAN, but not in HSE06. Relaxing it in HSE06 in our DFT code led to another structure, with a move of 0.7 Å and a formation energy about 0.1 eV lower. All values here, HSE06's included, are at r²SCAN's structure.", "In r²SCAN this form's highest filled level lies over the conduction edge or within 0.3 eV of it, so in a larger cell the band may take its electrons.", "Its H is bonded as at charge +1, and metals nearby trap the two further electrons. Except in Ga-rich films with no In, such forms nearly always lie over their site's form at +1 in HSE06, even with the Fermi level at the conduction edge."], "nuclei": [{"nucleus": "²H of atom 173", "is": "an H on metal", "neighbours_(and_how_many_O_each_metal_has)": "Ga at 1.63 Å (4 O), In at 1.93 Å (5 O); nearest O at 2.39 and 2.54 Å", "C_Q_MHz": {"r²SCAN": 0.074, "LAK": 0.076, "HSE06": 0.076}, "η": {"r²SCAN": 0.25, "LAK": 0.25, "HSE06": 0.26}}, {"nucleus": "¹⁷O of atom 131", "is": "the most changed O within 4 Å", "neighbours_(and_how_many_O_each_metal_has)": "Zn at 1.91 Å (4 O), In at 2.10 Å (6 O), In at 2.24 Å (5 O), In at 2.36 Å (6 O)", "from_the_defect_Å": 3.84, "in_the_perfect_film": "Zn at 1.91 Å (4 O), In at 2.18 Å (6 O), In at 2.21 Å (6 O), In at 2.22 Å (6 O)", "moved_from_there_Å": 0.56, "in_the_perfect_film_in_r²SCAN": {"C_Q_MHz": -2.33, "η": 0.63}, "C_Q_MHz": {"r²SCAN": -4.55, "LAK": -4.29, "HSE06": -4.67}, "η": {"r²SCAN": 0.55, "LAK": 0.53, "HSE06": 0.57}}, {"nucleus": "⁷¹Ga of atom 54", "is": "the nearest metal to an H on metal", "neighbours": "O at 1.89, 1.93, 1.94 and 2.05 Å; H at 1.63 Å; nearest metal Zn at 3.18 Å", "from_the_defect_Å": 1.63, "in_the_perfect_film": "O at 1.87, 1.89, 1.91, 1.94 and 2.06 Å; nearest metal Zn at 3.14 Å", "moved_from_there_Å": 0.08, "in_the_perfect_film_in_r²SCAN": {"C_Q_MHz": 11.6, "η": 0.85}, "C_Q_MHz": {"r²SCAN": 8.5, "LAK": 8.4, "HSE06": 9.1}, "η": {"r²SCAN": 0.57, "LAK": 0.61, "HSE06": 0.55}}, {"nucleus": "¹¹⁵In of atom 44", "is": "a metal with a share of the trapped electrons", "neighbours": "O at 2.15, 2.21, 2.24 and 2.35 Å; nearest metal Ga at 2.71 Å", "from_the_defect_Å": 4.44, "in_the_perfect_film": "O at 2.04, 2.07, 2.12, 2.17 and 2.21 Å; nearest metal In at 3.15 Å", "moved_from_there_Å": 0.37, "s_electrons_gained_in_r²SCAN": 0.16, "in_the_perfect_film_in_r²SCAN": {"C_Q_MHz": 125, "η": 0.78}, "C_Q_MHz": {"r²SCAN": -226, "LAK": -248, "HSE06": -249}, "η": {"r²SCAN": 0.63, "LAK": 0.57, "HSE06": 0.6}}, {"nucleus": "⁷¹Ga of atom 53", "is": "a metal with a share of the trapped electrons", "neighbours": "O at 1.84, 1.89 and 1.97 Å; nearest metal In at 2.71 Å", "from_the_defect_Å": 2.24, "in_the_perfect_film": "O at 1.85, 1.86, 1.86, 1.93 and 2.30 Å; nearest metal In at 3.06 Å", "moved_from_there_Å": 0.39, "s_electrons_gained_in_r²SCAN": 0.07, "in_the_perfect_film_in_r²SCAN": {"C_Q_MHz": -17.8, "η": 0.95}, "C_Q_MHz": {"r²SCAN": -27.6, "LAK": -27.0, "HSE06": -28.2}, "η": {"r²SCAN": 0.61, "LAK": 0.65, "HSE06": 0.6}}], "other_atoms_within_4_Å": {"columns": "the atom (and its neighbours), its distance from the defect in Å, C_Q in MHz in the perfect film in r²SCAN, the same here in r²SCAN, LAK and HSE06, and η here in r²SCAN", "rows": ["O 123 (In2Ga) 1.80 3.84 6.09 5.74 6.42 0.06", "In 4 (5 O and 1 H, was 6 O) 1.93 120 169 168 176 0.86", "In 18 (6 O) 2.35 -202 -70 -68 -73 0.19", "O 146 (In3Ga) 2.52 1.91 2.52 2.39 2.68 0.43", "O 120 (In3) 2.54 4.07 4.80 4.41 5.07 0.18", "O 132 (Ga2Zn) 2.54 3.66 3.61 3.44 3.70 0.71", "O 118 (In2Ga2) 2.62 1.95 2.73 2.68 2.72 0.33", "O 166 (In3, was In3Ga) 2.72 3.49 2.95 2.81 3.23 0.93", "O 90 (In2GaZn) 2.78 -1.60 -1.82 -1.75 -1.82 0.84", "O 143 (In2Ga2) 2.90 -2.34 -2.37 -2.23 -2.44 0.47", "O 75 (In2Ga2) 2.92 4.50 4.24 4.04 4.31 0.45", "Ga 58 (5 O) 2.96 26.2 23.8 24.1 24.5 0.32", "O 137 (In2Ga) 3.00 3.94 4.02 3.74 4.15 0.16", "O 128 (In3Ga) 3.32 -1.62 -2.13 -1.98 -2.12 0.72", "Ga 56 (5 O) 3.41 16.8 14.5 14.5 14.9 0.46", "Zn 71 (4 O) 3.61 -23.9 -20.0 -20.4 -20.7 0.93", "In 6 (6 O) 3.65 184 198 197 209 0.97", "In 11 (5 O, was 6 O) 3.84 -194 -232 -230 -248 0.33", "In 2 (5 O) 3.87 -217 -214 -213 -227 0.69", "O 164 (In3) 3.96 5.46 5.56 5.17 5.83 0.20"]}, "run_times": ["r²SCAN ground state, with core levels and field gradients, in VASP, 2 runs (174 atoms): 475 to 683 s each on 16 vCPUs (AMD EPYC, Intel Xeon).", "LAK ground state, with core levels and field gradients, in VASP (174 atoms): 910 s on 16 vCPUs (AMD EPYC).", "HSE06 ground state, with core levels and field gradients, in VASP (174 atoms): 3,332 s on 16 vCPUs (AMD EPYC)."]}